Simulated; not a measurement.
{"formula": "Cu0.746Al0.254", "space_group": "Fm-3m", "property": "random alloy", "of": {"alloy": "Cu1-xAlx", "x": 0.254}, "method": {"name": "r²SCAN on a special quasirandom cell of 63 atoms, at 0 K and without the entropy of mixing", "program": "The DFT code, and icet 4.0 for the arrangement", "known_error": "In our tests on six alloys of two metals, the mixing energy missed the measured or fitted one by 17 meV per atom on average, and by 48 in Cu–Au."}, "notes": ["Neither end member was found to have moments, and the cell was calculated without spin.", "The distances are means over each shared site's 12 nearest atoms.", "The formation energy is relative to fcc Cu and fcc Al.", "Our list of phases has no other structure of this formula, so none was compared."], "structure": {"cell": {"a": 3.656}, "sites": [[{"Cu": 0.746, "Al": 0.254}, "4a", 0, 0, 0]], "relaxed_in": "r²SCAN", "starting_structure": "one between the relaxed Cu and Al, both begun in the structure of Cu, which is a measured one from the Crystallography Open Database"}, "values": {"mixing_energy_meV_per_atom": -128.6, "interaction_parameter_eV_per_shared_site": -0.679, "formation_energy_eV_per_atom": -0.129, "density_g_per_cm3": 7.38, "volume_Å3_per_atom": 12.21, "volume_above_vegards_law_percent": -2.2, "mean_nearest_neighbour_distances_Å": {"Cu–Cu": 2.58, "Cu–Al": 2.57, "Al–Al": 2.72}}, "ground_state": {"method": "r²SCAN", "program": "dft", "energy_above_hull_meV_per_atom": 73}, "notes_on_the_results": {"notes": ["Among measured and predicted phases the hull is of Cu3Al (Pmmn) and Cu9Al4 (P-43m), and lies 202 meV per atom below the end members in this structure, from which the mixing energy is taken.", "The mixing energy takes the end members on the cell's own k-points, and would be −128.2 meV per atom with them on their usual meshes. In our tests on small cells of metals, the k-points left errors of up to 4 meV per atom in the mixing energy.", "The structure is the supercell's average, in Cu's symmetry, and the atoms lie up to 0.19 Å from its sites. A learned potential took the relaxation's first steps, and DFT finished it."]}, "run_times": {"this_property": ["r²SCAN single point, 7 runs (1 atom): from 1 s (9×9×9 k-mesh, spin-polarised) to 17 s (9,072 k-points) on 4 vCPUs, summing to 41 s.", "r²SCAN single point (63 atoms, 144 k-points): 23 min on 16 vCPUs (AMD EPYC).", "r²SCAN relaxation, 6 runs (1 atom): from 1 s (13×13×13 k-mesh, 2 steps) to 5 s (18×18×18 k-mesh, 3 steps) on 4 vCPUs, summing to 20 s.", "r²SCAN relaxation (63 atoms, 4×4×4 k-mesh, 7 steps): 45 min on 16 vCPUs (Intel Xeon).", "r²SCAN single point with band energies, 2 runs (1 atom): 1 s (14×14×14 k-mesh, bands at 376 k-points) and 2 s (16×16×16 k-mesh, bands at 515 k-points) on 4 vCPUs.", "The learned potential PET-MAD, first guess at the structure, which DFT may not use (1 atom): 11 s on 4 vCPUs (Intel Xeon).", "The learned potential PET-MAD, relaxations of the shaken end members, with the choice of their supercell (63 atoms): 55 s on 4 vCPUs (AMD EPYC).", "icet and the learned potential PET-MAD, search for a special quasirandom structure, and its relaxation to start DFT from (63 atoms): 56 s on 4 vCPUs (AMD EPYC).", "Together these used 18 vCPU-hours.", "Its runs, timed or not, include those on its pure end members."]}}